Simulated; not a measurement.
{"formula": "CeHg3Se2F6", "space_group": "C2/m", "property": "orbital make-up of the electronic states", "method": {"name": "r²SCAN+rVV10, with Löwdin's projections of the states", "program": "our DFT code", "known_error": "In our tests on 61 crystals, our DFT code and VASP agreed within 0.05 eV on a centre and 1 point on a share nine times in ten, but another choice of orbitals often changes a share by 10 to 60% of itself, and typically moves a centre by 0.1 eV, or by 0.3 for an early metal's d and 0.7 for a metal's p."}, "notes": ["Our DFT code projects the states on free atoms' orbitals, made orthogonal by Löwdin's method, and our own script averages over energy, so counts and shares are approximate.", "A shell's centre is the mean energy of the middle 80% of its filled states, over all its element's atoms, and its marks are the means around their 10% and 90% points. Its count includes its share of the bonds, so a formally empty shell has one too.", "What a shell has below the lowest energy that is counted, as in the 2s bands of N, O and F, is left out, so its count can be short.", "Energies are from the valence-band top, and states are counted down to −12 eV, or −17 for Hg 5d. A shell may have gaps between its marks, so its centre is a mean and needn't be a level. Weight in a distant band can pull a mark far out, and the centre too.", "The shares of the highest filled and the lowest empty state are means over any states that are degenerate with them. Those within 0.3 eV can differ, since a flatter band nearby can outweigh that state.", "The rest of the states lies in shells that aren't named, such as most elements' outer s, or in no orbital, as between the atoms. Most metals' empty p shells aren't projected on, so their neighbours' counts and shares take in part of that weight.", "The d shell of Ce is wide enough to take in part of the neighbours' states, so its weight in the filled states can be too high.", "These states are calculated without spin–orbit coupling, which would split Ce 4f, Hg 5d and Se 4p.", "The remaining notes are on the crystal's structure and ground state.", "The gap of a halide in r²SCAN+rVV10 is typically 25 to 35% too narrow, by our tests."], "caution": "The crystal's structure or ground state is in some doubt; see the notes after the results.", "values": {"filled_shells": {"Ce 5d": {"electrons_per_atom": 1.2, "centre_eV": -3.91, "lower_mark_eV": -4.9, "upper_mark_eV": -2.6}, "Ce 4f": {"electrons_per_atom": 0.8, "centre_eV": -2.5, "lower_mark_eV": -3.8, "upper_mark_eV": -1.0}, "Hg 5d": {"electrons_per_atom": 9.9, "centre_eV": -5.49, "lower_mark_eV": -6.4, "upper_mark_eV": -4.2}, "Se 4p": {"electrons_per_atom": 4.5, "centre_eV": -1.98, "lower_mark_eV": -6.0, "upper_mark_eV": -0.4}, "F 2p": {"electrons_per_atom": 5.5, "centre_eV": -2.9, "lower_mark_eV": -4.3, "upper_mark_eV": -1.7}}, "shares_within_0.3_eV_of_the_valence_band_top_percent": {"Se 4p": 81, "F 2p": 6, "Hg 5d": 4, "Ce 4f": 1, "the rest": 9}, "shares_within_0.3_eV_of_the_conduction_band_bottom_percent": {"Ce 4f": 96, "F 2p": 3, "the rest": 1}, "shares_of_the_highest_filled_state_percent": {"Se 4p": 81, "F 2p": 5, "Hg 5d": 4, "Ce 4f": 2, "the rest": 8}, "shares_of_the_lowest_empty_state_percent": {"Ce 4f": 99}}, "structure": {"cell": {"a": 13.074, "b": 8.156, "c": 4.071, "beta": 92.66}, "sites": [["Ce", "2a", 0, 0, 0], ["Hg", "2d", 0, 0.5, 0.5], ["Hg", "4f", 0.25, 0.25, 0.5], ["Se", "4i", 0.3241, 0, 0.241], ["F", "4i", 0.0949, 0, 0.538], ["F", "8j", 0.1012, 0.2127, 1.0518]], "relaxed_in": "r²SCAN+rVV10", "starting_structure": "a calculated one from the Alexandria database"}, "ground_state": {"method": "r²SCAN+rVV10", "program": "our DFT code", "energy_above_hull_meV_per_atom": 6, "magnetic_order": "none"}, "notes_on_the_results": {"notes": ["The remaining notes are on the crystal's structure and ground state.", "The crystal's relaxation moved far from the starting structure.", "The crystal's strongest bonds, judged by their lengths, formed layers before its relaxation, and now form a three-dimensional network.", "The crystal lies 6 meV per atom above another structure of this formula, one from our own calculations in space group P321."]}, "run_times": {"this_property": ["Our DFT code, r²SCAN+rVV10 single point with density of states (12 atoms, 96 k-points, 896-point k-mesh for the density of states): 30 s on 16 vCPUs (AMD EPYC)."]}}